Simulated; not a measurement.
{"material": "amorphous Hf₄₆Al₃₈Si₁₆ oxide", "family": "amorphous high-κ oxides", "design": {"base": "Hf", "second": "Al", "second_percent": 38, "third": "Si", "third_percent": 16, "fourth": null, "fourth_percent": 0, "nitrogen": 0}, "nominal_atomic_percent": {"Al": 13.52, "Hf": 16.37, "O": 64.41, "Si": 5.69}, "method": "One cell of this glass, which learned potentials quenched from the melt and DFT then relaxed. One cell's values scatter about the glass's. Springs kept the hot anions from pairing. So fast a quench leaves more disorder than a real glass has, and the composition may really crystallise or unmix. VASP then calculated the cells in r²SCAN+rVV10 at one k-point, without spin. A cell counts as relaxed if no force is over 0.15 eV/Å. A learned potential proposes how the ions follow a strain or a field, and directions in which it slides are pinned. That can leave one cell's modulus a fifth too high. The moduli are Voigt's averages, an upper bound. Neighbours are counted within 1.32 times the cation's usual distance to its three nearest anions, and their means are over the cations. The mean bond length averages each kind of bond's median. The formation energy is from the elements' crystals and molecules, whose runs had their own cutoff and k-meshes, with no correction. The electrons' responses are plain r²SCAN's. The spectrum is of independent electrons on a finer mesh, with the empty bands raised by HSE06's shift. Tauc's line is fitted where α is 30,000 to 200,000 per cm, and no gap is given where it ends well below the cells' lowest transitions. The index is at 633 nm, from ε∞ in a finite field, with that spectrum's dispersion.", "check_against_measurements": {"summary": "Against measurements on dense films and bulk glasses of oxides and oxynitrides, this method's mean error, and its root-mean-square error in a change, were: density 1% low and 5% (45 cases); Young's modulus 18% low and 21% (29 cases); index 1% high and 3% (34 cases); dielectric constant κ 3% low and 37% (76 cases); Tauc gap 13% low and 23% (31 cases, and 1 with no value). Over amorphous materials of all sorts, they were 1% high and 2% for 50 bond lengths, and 1% high and 13% for 53 coordination numbers. No formation energy or thermal conductivity was compared.", "properties": {"density": {"bar": "met", "least_change_taken_as_resolved": "12%"}, "Young's modulus": {"bar": "missed, with an error in a change of 21% (23% among films), against a bar of 11% and 64% for predicting no change", "least_change_taken_as_resolved": "26%"}, "refractive index": {"bar": "missed, with an error in a change of 4.1% among films, against a bar of 3.5% and 19% for predicting no change", "least_change_taken_as_resolved": "7%"}, "dielectric constant κ": {"bar": "missed, with an error in a change of 37% (45% among films), against a bar of 15% and 90% for predicting no change", "least_change_taken_as_resolved": "57%"}, "Tauc gap": {"bar": "missed, with an error in a change of 23%, against a bar of 9% and 39% for predicting no change", "least_change_taken_as_resolved": "26%"}, "mean bond length": {"bar": "missed, with an error in a change of 2.7% among films, against a bar of 2% and 22% for predicting no change", "least_change_taken_as_resolved": "4%"}, "mean coordination number": {"bar": "missed, with an error in a change of 13% (15% among films), against a bar of 10% and 69% for predicting no change", "least_change_taken_as_resolved": "17%"}}}, "atoms_in_the_cell": {"Al": 14, "Hf": 16, "O": 65, "Si": 6}, "density_g_per_cm3": 5.923, "youngs_modulus_gpa": 106.501, "mean_coordination": 5.083, "mean_bond_length_angstrom": 1.935, "formation_energy_ev_per_atom": -3.388, "bulk_modulus_gpa": 79.675, "shear_modulus_gpa": 41.693, "failures": [], "structure_from_the_learned_potential": {"cubic_cell_side_angstrom": 10.763, "positions_angstrom": {"Al": [[9.464, 10.187, 3.179], [2.045, 5.169, 7.908], [4.501, 0.683, 5.524], [8.787, 6.977, 3.634], [4.838, 2.0, 8.229], [5.548, 6.652, 2.555], [9.365, 4.996, 9.833], [3.46, 0.235, 2.622], [0.633, 7.396, 10.407], [0.59, 8.714, 7.603], [0.151, 5.189, 1.686], [1.092, 5.519, 5.438], [2.731, 3.051, 10.259], [0.224, 8.56, 4.785]], "Hf": [[9.451, 6.224, 6.646], [6.732, 6.432, 9.76], [3.539, 5.914, 0.205], [6.08, 3.676, 0.15], [0.361, 1.691, 2.202], [1.89, 2.675, 5.0], [3.755, 8.394, 8.702], [1.85, 0.709, 7.804], [7.929, 1.054, 1.159], [3.115, 5.14, 3.271], [5.723, 3.727, 4.853], [8.578, 8.705, 8.657], [6.253, 7.669, 5.907], [9.491, 3.791, 3.926], [7.163, 0.371, 6.529], [3.268, 8.334, 4.896]], "O": [[9.612, 8.24, 6.956], [2.687, 6.369, 4.806], [5.943, 2.339, 9.5], [10.5, 5.889, 0.067], [10.024, 4.548, 5.715], [0.733, 6.259, 7.407], [0.187, 10.356, 2.12], [5.801, 5.48, 6.166], [6.781, 10.69, 10.746], [2.242, 1.483, 3.03], [2.689, 9.804, 1.59], [1.541, 8.622, 6.047], [10.684, 6.82, 5.024], [0.653, 1.747, 6.426], [3.712, 3.415, 4.297], [5.793, 4.92, 8.836], [0.558, 1.222, 9.109], [4.831, 3.374, 7.024], [10.29, 3.537, 1.94], [8.125, 9.803, 1.973], [4.358, 8.407, 6.671], [3.804, 6.733, 2.06], [6.857, 7.716, 8.001], [1.929, 5.23, 1.546], [4.024, 3.807, 0.45], [7.982, 6.721, 5.217], [4.758, 0.529, 1.489], [3.2, 1.918, 8.945], [1.905, 4.176, 6.443], [10.151, 3.547, 9.387], [8.749, 6.114, 8.593], [4.822, 7.153, 9.828], [2.324, 7.256, 9.856], [2.293, 4.577, 9.525], [1.292, 2.454, 0.371], [7.599, 3.721, 4.301], [1.601, 8.668, 3.599], [5.726, 5.76, 0.784], [5.908, 1.636, 5.069], [8.837, 1.287, 6.025], [5.277, 5.079, 3.376], [0.014, 10.4, 7.276], [5.715, 8.789, 1.27], [7.341, 7.296, 2.472], [9.679, 1.481, 0.313], [4.442, 9.839, 9.858], [7.975, 10.448, 8.189], [5.153, 7.633, 4.201], [3.653, 5.889, 7.657], [3.939, 10.305, 4.257], [9.585, 8.496, 3.603], [1.267, 4.463, 3.957], [9.052, 1.136, 2.858], [10.564, 8.43, 9.265], [0.075, 2.247, 4.124], [6.895, 2.626, 1.545], [7.879, 8.016, 10.652], [2.127, 9.535, 8.327], [0.695, 7.947, 1.263], [10.421, 10.372, 4.784], [6.968, 9.492, 5.564], [7.795, 4.791, 10.551], [2.99, 1.283, 6.115], [5.21, 0.559, 7.242], [9.625, 5.641, 2.897]], "Si": [[4.953, 4.955, 7.459], [10.721, 2.261, 10.108], [10.292, 0.621, 6.068], [5.297, 10.203, 0.417], [1.325, 9.153, 2.061], [7.326, 8.54, 1.362]]}}, "structure_relaxed_by_dft": {"cubic_cell_side_angstrom": 10.759, "positions_angstrom": {"Al": [[9.449, 10.188, 3.195], [2.04, 5.163, 7.906], [4.506, 0.682, 5.519], [8.77, 6.971, 3.631], [4.847, 1.985, 8.235], [5.54, 6.661, 2.547], [9.35, 4.995, 9.829], [3.475, 0.241, 2.616], [0.623, 7.386, 10.4], [0.587, 8.726, 7.607], [0.142, 5.183, 1.692], [1.098, 5.512, 5.431], [2.732, 3.037, 10.26], [0.218, 8.557, 4.797]], "Hf": [[9.458, 6.213, 6.636], [6.727, 6.437, 9.754], [3.535, 5.909, 0.201], [6.078, 3.68, 0.158], [0.374, 1.684, 2.202], [1.891, 2.673, 4.997], [3.744, 8.375, 8.689], [1.86, 0.705, 7.799], [7.921, 1.051, 1.178], [3.115, 5.131, 3.257], [5.714, 3.74, 4.851], [8.568, 8.709, 8.637], [6.253, 7.67, 5.904], [9.49, 3.772, 3.922], [7.165, 0.392, 6.509], [3.262, 8.325, 4.89]], "O": [[9.617, 8.236, 6.94], [2.684, 6.363, 4.798], [5.955, 2.333, 9.505], [10.486, 5.882, 0.07], [10.044, 4.538, 5.705], [0.726, 6.241, 7.402], [0.176, 10.352, 2.13], [5.78, 5.493, 6.166], [6.803, 10.665, 10.731], [2.256, 1.489, 3.022], [2.683, 9.817, 1.589], [1.543, 8.618, 6.057], [10.689, 6.816, 5.023], [0.663, 1.758, 6.434], [3.714, 3.408, 4.289], [5.789, 4.917, 8.838], [0.566, 1.223, 9.104], [4.837, 3.364, 7.029], [10.284, 3.528, 1.943], [8.112, 9.806, 1.99], [4.351, 8.397, 6.663], [3.793, 6.733, 2.059], [6.858, 7.716, 7.986], [1.917, 5.231, 1.537], [4.021, 3.809, 0.453], [7.977, 6.724, 5.219], [4.775, 0.528, 1.478], [3.21, 1.906, 8.947], [1.919, 4.178, 6.436], [10.117, 3.532, 9.394], [8.742, 6.107, 8.581], [4.819, 7.151, 9.816], [2.313, 7.238, 9.846], [2.295, 4.556, 9.516], [1.29, 2.444, 0.373], [7.596, 3.756, 4.328], [1.593, 8.671, 3.604], [5.716, 5.766, 0.783], [5.908, 1.646, 5.064], [8.839, 1.318, 6.016], [5.27, 5.089, 3.375], [0.016, 10.406, 7.275], [5.708, 8.782, 1.263], [7.336, 7.293, 2.467], [9.673, 1.464, 0.324], [4.446, 9.83, 9.836], [7.976, 10.457, 8.166], [5.151, 7.634, 4.195], [3.645, 5.89, 7.666], [3.948, 10.302, 4.248], [9.572, 8.492, 3.614], [1.263, 4.453, 3.946], [9.044, 1.148, 2.871], [10.551, 8.418, 9.259], [0.082, 2.229, 4.127], [6.891, 2.631, 1.559], [7.879, 8.019, 10.645], [2.122, 9.527, 8.336], [0.696, 7.95, 1.255], [10.415, 10.368, 4.79], [6.971, 9.498, 5.554], [7.786, 4.795, 10.552], [2.996, 1.274, 6.11], [5.217, 0.552, 7.236], [9.621, 5.636, 2.904]], "Si": [[4.945, 4.948, 7.461], [10.707, 2.247, 10.108], [10.291, 0.64, 6.066], [5.305, 10.196, 0.398], [1.321, 9.155, 2.064], [7.323, 8.542, 1.359]]}}, "run_times": ["melt and quench on the learned potential PET-MAD-S 1.6 (with VASP's single points, to correct its pressure), 6 runs (101 to 104 atoms): 2,910 to 8,757 s each on 4 vCPUs (AMD EPYC, Intel Xeon).", "r²SCAN+rVV10 relaxation in VASP, 6 runs (101 to 104 atoms): 232 to 738 s each on 16 vCPUs (AMD EPYC, Intel Xeon).", "r²SCAN response to a field in VASP, 4 runs (104 atoms): 679 to 1,542 s each on 16 vCPUs (AMD EPYC, Intel Xeon).", "r²SCAN+rVV10 force constants in VASP, 4 runs (104 atoms): 521 to 804 s each on 16 vCPUs (AMD EPYC, Intel Xeon).", "r²SCAN+rVV10 elastic constants in VASP, 6 runs (101 to 104 atoms): 720 to 1,093 s each on 16 vCPUs (AMD EPYC, Intel Xeon).", "HSE06 levels in VASP, 4 runs (104 atoms): 199 to 289 s each on 16 vCPUs (AMD EPYC).", "r²SCAN optical spectrum in VASP, 4 runs (104 atoms): 376 to 650 s each on 16 vCPUs (AMD EPYC, Intel Xeon)."]}